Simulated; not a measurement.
{"material": "amorphous Hf₅₂Ta₄₈ oxide", "nominal_atomic_percent": {"Hf": 16.05, "O": 69.14, "Ta": 14.81}, "how_its_cells_were_made": "The learned potential PET-MAD-S 1.6 cooled 6 melts of about 99 atoms (starting temperature 4400 to 4500 K) at 96 to 99 K/ps, with its pressure corrected to DFT's, to 45% of their starting temperature, and then to 300 K in a few ps. VASP, in r²SCAN+rVV10 without spin, then relaxed each glass's atoms and volume at 0 K. Springs kept the hot anions from pairing. So fast a quench leaves more disorder than a real glass has, and the composition may really crystallise or unmix.", "cell": "Number 6 of 6. One cell's values scatter about the glass's.", "atoms_in_the_cell": {"Hf": 16, "O": 67, "Ta": 14}, "structure": {"method": "A learned potential's quench, last relaxed in r²SCAN+rVV10 by our DFT code.", "cubic_cell_side_angstrom": 10.844, "positions_angstrom": {"Hf": [[8.96, 2.14, 10.44], [3.85, 1.91, 1.69], [4.83, 3.07, 6.05], [9.44, 5.71, 0.73], [4.25, 6.24, 4.71], [4.01, 9.93, 3.52], [9.13, 8.94, 0.31], [6.97, 9.87, 2.78], [4.02, 5.46, 1.37], [6.2, 0.6, 10.73], [6.87, 3.78, 1.59], [0.71, 5.45, 3.25], [0.46, 8.65, 8.52], [1.45, 8.4, 1.25], [3.6, 3.13, 9.32], [7.13, 0.46, 5.72]], "O": [[5.17, 7.39, 6.36], [8.19, 7.15, 10.47], [0.55, 4.99, 1.3], [8.17, 0.63, 3.75], [8.12, 3.47, 3.19], [3.16, 3.46, 4.81], [5.38, 8.83, 2.63], [2.13, 4.5, 8.68], [7.37, 7.89, 7.22], [2.91, 4.17, 0.19], [6.26, 10.38, 7.29], [5.75, 8.12, 9.35], [5.65, 4.76, 0.06], [2.49, 9.72, 2.24], [0.29, 3.58, 3.96], [4.09, 1.19, 6.3], [3.3, 1.11, 3.59], [2.3, 10.03, 5.17], [8.43, 4.03, 0.15], [3.25, 5.57, 6.47], [1.84, 9.09, 10.16], [4.88, 3.6, 2.23], [8.22, 6.43, 5.27], [7.45, 5.82, 1.6], [3.67, 9.68, 7.77], [5.78, 10.56, 4.49], [10.77, 9.94, 1.32], [2.44, 0.77, 0.39], [3.02, 5.57, 3.14], [10.49, 8.77, 4.89], [10.47, 5.12, 9.86], [1.36, 1.63, 5.92], [1.07, 7.51, 3.02], [0.26, 4.54, 6.82], [5.92, 6.31, 3.56], [1.11, 6.25, 5.14], [5.02, 7.07, 0.74], [9.65, 2.65, 8.57], [7.53, 10.16, 0.77], [1.69, 7.92, 6.75], [9.76, 9.44, 9.41], [9.8, 2.03, 1.68], [2.43, 6.67, 0.58], [9.58, 5.97, 2.93], [5.21, 0.45, 1.92], [10.59, 7.46, 0.49], [4.61, 10.32, 10.07], [4.83, 3.47, 7.93], [10.05, 7.63, 7.29], [7.25, 1.97, 0.98], [8.75, 10.22, 6.39], [1.39, 6.81, 8.9], [6.31, 5.8, 8.58], [10.82, 1.27, 10.53], [4.72, 2.11, 10.65], [1.85, 2.44, 2.12], [0.26, 1.0, 3.47], [2.83, 1.44, 8.58], [9.33, 2.25, 5.59], [3.43, 8.03, 4.36], [8.24, 8.24, 2.16], [7.65, 8.61, 4.4], [8.16, 4.63, 7.14], [5.67, 4.96, 5.72], [1.3, 10.43, 8.05], [6.6, 2.32, 5.81], [7.59, 1.1, 9.46]], "Ta": [[1.59, 5.91, 7.1], [2.86, 10.61, 9.63], [2.51, 0.32, 6.68], [7.78, 6.82, 3.39], [1.39, 5.39, 10.3], [9.59, 3.49, 6.99], [6.85, 6.02, 6.81], [0.61, 0.94, 1.4], [1.83, 2.3, 4.17], [1.43, 8.24, 4.84], [8.89, 8.44, 6.02], [9.36, 2.11, 3.62], [6.36, 6.53, 10.41], [5.41, 8.8, 7.66]]}}, "density": {"method": "The volume that VASP's r²SCAN+rVV10 gave after the learned potential's quench.", "known_error": "It was 4% from the measured density (root mean square) in 45 oxide glasses and dense films.", "g_per_cm3": 8.41}, "thermal_conductivity": {"method": "Calculated by the harmonic theory of Allen and Feldman, in r²SCAN+rVV10 without spin, by our plane-wave PAW DFT code. That relaxed the cell's atoms again at its volume, to 0.003 eV/Å, and found its force constants by perturbation theory, at 500 eV and Γ. They were interpolated to 4×4×4 wavevectors, with the long-ranged forces of the Born charges. A mode's diffusivity sums its couplings to the others by the heat flux, and we gave that sum's delta function a Gaussian's standard deviation of 1.1 meV, which is four spacings of the lower half of the modes. The modes have Bose–Einstein statistics, and the structure is frozen at every temperature. Anharmonicity, the long free paths of sound waves, any electrons' heat and a film's interfaces are left out.", "known_error": "It usually reads low, and it failed its check on films. For about 55 bulk oxide glasses at room temperature, it gave a median 0.8 of the measured value, and 0.65 to 1.1 for eight in ten. About a quarter of those were measured as diffusivities, which we multiplied by our own heat capacities. For 19 oxide and nitride films the median was 0.8 too, but that range was 0.5 to 1.6, and it predicted the changes between one laboratory's films no better than assuming none. In–Zn and In–Ga–Zn oxides read 0.45 to 0.75, and no oxide of Hf or Zr could be checked. Other temperatures are nearly unchecked, and the cold values can be much lower still, as Si₃N₄'s was at 100 K.", "at_300_k_w_per_m_k": 0.751, "along_x_y_and_z_at_300_k_w_per_m_k": [0.827, 0.695, 0.729], "by_temperature_w_per_m_k": {"100 K": 0.381, "150 K": 0.515, "200 K": 0.617, "250 K": 0.694, "300 K": 0.751, "400 K": 0.824, "500 K": 0.866, "600 K": 0.892}}, "dielectric_response": {"method": "Perturbation theory in r²SCAN+rVV10 by our DFT code, on a shifted 2×2×2 mesh, with the ions' part from the harmonic modes at Γ. One soft mode can dominate that part in a cell.", "known_error": "These weren't themselves checked against measurements. In 356 oxide cells both constants were a median 2% above those of a method in VASP, whose static constant erred by about 25% against measured oxides. That one was 1.6 to 1.8 times too high for five of nine films with much La or Zr, and only 0.4 to 0.6 of the four highest measured constants, those of Nb₂O₅, SrTa₂O₆, LaLuO₃ and a bismuth borate.", "electronic_dielectric_constant": 4.28, "static_dielectric_constant": 18.6, "mean_born_charges_e": {"Hf": 5.14, "O": -2.45, "Ta": 5.85}}, "run_times": ["r²SCAN+rVV10 relaxation, perturbation theory with a field and Allen–Feldman sums in our DFT code (97 atoms): 741 s on 16 vCPUs (AMD EPYC)."]}